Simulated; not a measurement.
{"formula": "Nb12PdAl3", "space_group": "Pmmm", "property": "Bader charges", "method": {"name": "r²SCAN, with Bader's analysis of the density", "program": "our DFT code", "known_error": "In our tests on over 100 crystals, our DFT code's and VASP's mean charges of an element differed by 0.01 e in the median, and by about 0.3 e at most, in perchlorates, where our DFT code's match a calculation with all the electrons."}, "notes": ["Sites are numbered by element in the order of the structure's list, and are given only where an element's atoms differ by 0.05 e or more.", "A Bader charge is not an oxidation state: in a salt it's usually smaller, and in an alloy it also counts how the atoms share the space.", "Our own script averages the atoms' charges, and gives any maximum of the density on a bond between two like atoms of a non-metal or metalloid to those atoms.", "Electrons between the atoms, as in an electride, count as an atom's unless the density has a maximum there."], "values": {"mean_charges_e": {"Nb": 0.19, "Pd": -1.56, "Al": -0.24}, "charges_of_unlike_sites_e": {"Nb1": 0.31, "Nb2": 0.09, "Nb3": 0.27, "Nb4": 0.12, "Nb5": 0.17, "Al1": -0.31, "Al2": -0.2}, "mean_basin_volumes_Å3": {"Nb": 17.6, "Pd": 20.5, "Al": 15.4}}, "structure": {"cell": {"a": 5.163, "b": 5.192, "c": 10.375}, "sites": [["Nb", "2m", 0, 0.2523, 0], ["Nb", "2n", 0, 0.2449, 0.5], ["Nb", "2s", 0.5, 0, 0.1203], ["Nb", "2s", 0.5, 0, 0.3713], ["Nb", "4x", 0.2484, 0.5, 0.2495], ["Pd", "1f", 0.5, 0.5, 0], ["Al", "1h", 0.5, 0.5, 0.5], ["Al", "2q", 0, 0, 0.2516]], "relaxed_in": "r²SCAN", "starting_structure": "a calculated one from the Alexandria database"}, "ground_state": {"method": "r²SCAN", "program": "our DFT code", "energy_above_hull_meV_per_atom": 30, "magnetic_order": "none"}, "run_times": {"this_property": ["Our DFT code, r²SCAN single point with Bader charges (16 atoms, 320 k-points): 11 s on 16 vCPUs (AMD EPYC)."]}}